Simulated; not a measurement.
{"material": "amorphous Al₀.₆Pr₀.₄O₁.₅ on 4H-SiC", "family": "amorphous insulators on GaN and silicon carbide", "design": {"channel": "4H-SiC", "host": "Al", "guest": "Pr", "share": 0.4, "nitrogen": 0}, "what": "one cell of amorphous Al₀.₆Pr₀.₄O₁.₅", "formula": "Al25Pr17O63", "method": "Quenched from the melt with the learned potential PET-MAD, which also gave the vibrations, and relaxed with its cell in r²SCAN (our DFT code). The gap with vibrations is from one snapshot, so its difference from the gap at rest is noisy. A gap is at Γ. It passes over one filled level for every 20 anions, and up to as many empty ones that are spread over fewer than ten atoms. The optical permittivity is from r²SCAN in VASP.", "check_against_measurements": {"summary": "Barriers for holes were compared with 18 photoemission values from three groups, mostly of simple oxides on GaN. A change of insulator within one group's values was 0.63 eV off, against 1.03 eV for predicting no change, but among the metal oxides alone it was hardly better than predicting no change. Barriers for electrons failed the same check (1.6 eV off, no better than no change), and oxynitrides, the interface's own dipole and the other properties are unchecked.", "properties": {"barrier for holes": {"bar": "missed, with an error in a change of 0.63 eV, where 0.5 was allowed and predicting no change gives 1.03", "least_change_taken_as_resolved": "0.65 eV"}}, "failed": {"barrier for electrons": "an error in a change of 1.63 eV, against a bar of 0.50 and 1.60 for predicting no change"}}, "known_limit": "Against 12 measured cases on GaN and SiC, ten of this method's conduction edges were within about 0.8 eV, as often high as low. MgO's was about 3 eV too low, and that of an oxide of Al and Ti 1.5 eV too high. So a change in the barrier for electrons between insulators was no better than predicting none. Where our DFT code holds a lanthanide's 4f shell in the core, it uses pslibrary's PAW files with an added f projector. That projector was set by agreement with VASP, so a repeat in VASP isn't wholly independent.", "caveats": ["The learned potential treated Pr as La. DFT has Pr with its 4f shell in the core, so the edges leave out any 4f levels.", "By our own rule, a cell is partly crystallised if its cations' strongest Bragg peak is over half a perfect crystal's. Glassy ones have 0.15 to 0.4 of it, and some lie between.", "The hybrid's gaps of these glasses can miss those of real films by about 2 eV either way. Silica's is 9.9 eV against a measured 8.9 (Afanas'ev and Stesmans, 2000), and MgO's barriers on GaN are 2.3 eV for holes and 0.1 for electrons, against a measured 1.2 and 2.8 (Supardan and colleagues, 2019)."], "quench_ps": 14.1, "partly_crystallised": false, "density_g_cm3": 4.617, "optical_permittivity_zz": 3.268, "gap_ev": {"r2scan": 4.435, "hse06": 5.437, "dielectric_dependent_pbe0": 6.691, "dielectric_dependent_pbe0_with_vibrations": 6.382}, "cations": {"Al": {"anions_around": 4.12, "median_bond_angstrom": 1.773}, "Pr": {"anions_around": 7.118, "median_bond_angstrom": 2.501}}, "largest_force_left_ev_angstrom": 0.026, "structure_from_learned_potential": {"lattice_angstrom": [[11.473, 0.0, 0.0], [0.0, 11.473, 0.0], [0.0, 0.0, 11.473]], "sites_fractional": [["O", 0.849, 0.5528, 0.428], ["Al", 0.2762, 0.3016, 0.5892], ["Al", 0.0605, 0.0093, 0.3481], ["Pr", 0.922, 0.7987, 0.8871], ["Al", 0.3243, 0.7507, 0.6188], ["O", 0.5652, 0.1668, 0.7904], ["O", 0.5254, 0.4517, 0.5842], ["Al", 0.3684, 0.6519, 0.3651], ["O", 0.5196, 0.6381, 0.3961], ["O", 0.7447, 0.8156, 0.7786], ["Al", 0.0207, 0.209, 0.5019], ["O", 0.455, 0.5022, 0.8168], ["O", 0.098, 0.3981, 0.0177], ["Al", 0.4767, 0.9522, 0.589], ["O", 0.4416, 0.6511, 0.6342], ["O", 0.0961, 0.8632, 0.7749], ["O", 0.9123, 0.148, 0.0529], ["O", 0.7215, 0.3662, 0.3648], ["O", 0.0555, 0.5486, 0.5592], ["Al", 0.1929, 0.7548, 0.8253], ["O", 0.7625, 0.3921, 0.62], ["O", 0.9531, 0.3398, 0.4799], ["Al", 0.0591, 0.5341, 0.9488], ["O", 0.4692, 0.3307, 0.2712], ["O", 0.3447, 0.294, 0.4574], ["O", 0.3401, 0.7915, 0.8143], ["O", 0.539, 0.3517, 0.9764], ["Pr", 0.0507, 0.2359, 0.1749], ["O", 0.5472, 0.8978, 0.7076], ["O", 0.7625, 0.5487, 0.1622], ["O", 0.3221, 0.438, 0.0198], ["Al", 0.8172, 0.4086, 0.4765], ["Pr", 0.2152, 0.2745, 0.8916], ["Pr", 0.3212, 0.9269, 0.37], ["O", 0.5098, 0.9138, 0.4443], ["O", 0.1287, 0.6753, 0.9377], ["O", 0.9146, 0.6961, 0.6899], ["O", 0.9361, 0.3886, 0.2346], ["Pr", 0.5623, 0.2538, 0.4424], ["O", 0.9545, 0.0802, 0.559], ["Al", 0.2532, 0.0238, 0.1106], ["Pr", 0.5626, 0.7094, 0.8233], ["O", 0.3503, 0.7565, 0.2491], ["O", 0.5067, 0.892, 0.9523], ["O", 0.8442, 0.8431, 0.5231], ["O", 0.1307, 0.9388, 0.4637], ["Pr", 0.821, 0.9605, 0.1356], ["Al", 0.1491, 0.5317, 0.6731], ["O", 0.2038, 0.6747, 0.6906], ["Pr", 0.523, 0.7882, 0.1284], ["Al", 0.365, 0.9197, 0.897], ["Al", 0.7696, 0.2112, 0.0265], ["O", 0.3371, 0.0513, 0.8182], ["O", 0.912, 0.9757, 0.3339], ["Al", 0.4301, 0.1399, 0.7315], ["Pr", 0.5103, 0.1982, 0.1298], ["O", 0.0814, 0.4803, 0.8], ["Al", 0.7824, 0.405, 0.2246], ["O", 0.1474, 0.981, 0.2217], ["O", 0.9569, 0.8301, 0.0913], ["Al", 0.336, 0.3749, 0.3283], ["Pr", 0.0472, 0.7535, 0.5307], ["O", 0.8063, 0.237, 0.8775], ["O", 0.9132, 0.5789, 0.9533], ["O", 0.0629, 0.1553, 0.8306], ["Pr", 0.0611, 0.499, 0.3563], ["Al", 0.9278, 0.1338, 0.8929], ["O", 0.6769, 0.8769, 0.2646], ["O", 0.3478, 0.2676, 0.7218], ["Al", 0.7825, 0.7642, 0.6404], ["O", 0.8689, 0.9939, 0.886], ["O", 0.3284, 0.9033, 0.6008], ["Al", 0.8523, 0.9939, 0.4809], ["Al", 0.7659, 0.5968, 0.0122], ["Pr", 0.6275, 0.3557, 0.7956], ["Al", 0.6236, 0.9829, 0.3673], ["Al", 0.5609, 0.5982, 0.5351], ["Al", 0.2101, 0.4502, 0.1168], ["O", 0.2182, 0.1618, 0.056], ["O", 0.7068, 0.5418, 0.8745], ["O", 0.7271, 0.7488, 0.0251], ["Pr", 0.8751, 0.5087, 0.7322], ["Al", 0.4588, 0.4828, 0.9734], ["O", 0.281, 0.727, 0.4707], ["O", 0.2564, 0.9077, 0.0084], ["Pr", 0.6635, 0.9999, 0.8421], ["O", 0.299, 0.5193, 0.3528], ["O", 0.2719, 0.453, 0.633], ["O", 0.0131, 0.7066, 0.3338], ["O", 0.578, 0.1125, 0.3005], ["Al", 0.4116, 0.5009, 0.6735], ["O", 0.6803, 0.6576, 0.6067], ["O", 0.722, 0.3034, 0.1307], ["O", 0.1344, 0.5714, 0.1608], ["O", 0.0707, 0.1606, 0.3639], ["Pr", 0.149, 0.0283, 0.6764], ["O", 0.4542, 0.1035, 0.5855], ["O", 0.2129, 0.3516, 0.2349], ["Pr", 0.1365, 0.7637, 0.1463], ["Pr", 0.8092, 0.6982, 0.3113], ["O", 0.6782, 0.0875, 0.0389], ["O", 0.7125, 0.046, 0.4749], ["O", 0.3851, 0.019, 0.1854], ["O", 0.5002, 0.6246, 0.0164], ["O", 0.1454, 0.2263, 0.5923]]}, "structure_after_r2scan": {"lattice_angstrom": [[11.393, 0.242, 0.294], [0.242, 11.464, 0.265], [0.294, 0.265, 11.248]], "sites_fractional": [["O", 0.8557, 0.573, 0.4422], ["Al", 0.2708, 0.311, 0.5922], ["Al", 0.0721, 0.0106, 0.3361], ["Pr", 0.9042, 0.7983, 0.8913], ["Al", 0.3231, 0.7516, 0.6299], ["O", 0.5559, 0.1712, 0.7987], ["O", 0.5446, 0.4506, 0.5908], ["Al", 0.3649, 0.6402, 0.3694], ["O", 0.5158, 0.6318, 0.3948], ["O", 0.7342, 0.842, 0.7625], ["Al", 0.0241, 0.2136, 0.4858], ["O", 0.4686, 0.476, 0.8236], ["O", 0.0983, 0.3751, 0.0278], ["Al", 0.4686, 0.9571, 0.5938], ["O", 0.4425, 0.6463, 0.643], ["O", 0.0773, 0.8749, 0.7679], ["O", 0.9567, 0.1382, 0.0618], ["O", 0.7163, 0.3893, 0.3752], ["O", 0.0583, 0.5362, 0.5748], ["Al", 0.1775, 0.7691, 0.8243], ["O", 0.793, 0.3917, 0.6284], ["O", 0.9509, 0.3392, 0.4347], ["Al", 0.0632, 0.5381, 0.9745], ["O", 0.4648, 0.3279, 0.2584], ["O", 0.3539, 0.2979, 0.4629], ["O", 0.3304, 0.7833, 0.801], ["O", 0.5873, 0.3449, 0.9965], ["Pr", 0.9965, 0.2754, 0.1928], ["O", 0.5061, 0.9199, 0.7383], ["O", 0.7196, 0.5652, 0.1578], ["O", 0.3466, 0.3912, 0.0295], ["Al", 0.8221, 0.426, 0.4762], ["Pr", 0.2028, 0.2424, 0.8982], ["Pr", 0.3254, 0.9057, 0.3705], ["O", 0.5181, 0.9009, 0.4579], ["O", 0.1, 0.6939, 0.9357], ["O", 0.9074, 0.6969, 0.6976], ["O", 0.9224, 0.4697, 0.2296], ["Pr", 0.5626, 0.2476, 0.4281], ["O", 0.9486, 0.0923, 0.5508], ["Al", 0.2733, 0.9952, 0.1026], ["Pr", 0.5677, 0.7059, 0.8239], ["O", 0.344, 0.7399, 0.2457], ["O", 0.5017, 0.8765, 0.9555], ["O", 0.8533, 0.8539, 0.5195], ["O", 0.1283, 0.9371, 0.4633], ["Pr", 0.8294, 0.9909, 0.1387], ["Al", 0.1578, 0.5369, 0.6842], ["O", 0.1891, 0.6842, 0.6915], ["Pr", 0.5276, 0.7697, 0.1343], ["Al", 0.3743, 0.9118, 0.8685], ["Al", 0.7166, 0.2574, 0.0262], ["O", 0.3201, 0.0527, 0.8098], ["O", 0.9219, 0.9933, 0.3237], ["Al", 0.4275, 0.1412, 0.7317], ["Pr", 0.4696, 0.1777, 0.1289], ["O", 0.098, 0.4846, 0.8212], ["Al", 0.771, 0.4339, 0.2299], ["O", 0.1667, 0.9574, 0.2197], ["O", 0.9328, 0.8126, 0.1117], ["Al", 0.3315, 0.3717, 0.3271], ["Pr", 0.046, 0.7527, 0.5317], ["O", 0.8056, 0.2497, 0.8908], ["O", 0.9089, 0.5697, 0.9633], ["O", 0.0507, 0.1506, 0.8214], ["Pr", 0.0698, 0.5051, 0.364], ["Al", 0.9217, 0.1372, 0.91], ["O", 0.6861, 0.873, 0.2594], ["O", 0.3338, 0.2661, 0.7261], ["Al", 0.7818, 0.7699, 0.6349], ["O", 0.8537, 0.9988, 0.9157], ["O", 0.3219, 0.9071, 0.5957], ["Al", 0.8551, 0.0049, 0.4723], ["Al", 0.7539, 0.5892, 0.0018], ["Pr", 0.6436, 0.3538, 0.773], ["Al", 0.6208, 0.9749, 0.364], ["Al", 0.5664, 0.6033, 0.5357], ["Al", 0.2178, 0.423, 0.1094], ["O", 0.2762, 0.1423, 0.0585], ["O", 0.7118, 0.533, 0.8631], ["O", 0.7127, 0.7403, 0.9883], ["Pr", 0.8985, 0.5035, 0.7475], ["Al", 0.4759, 0.4621, 0.9826], ["O", 0.2854, 0.7231, 0.4792], ["O", 0.2565, 0.8937, 0.9923], ["Pr", 0.6502, 1.0, 0.866], ["O", 0.2897, 0.5157, 0.355], ["O", 0.2833, 0.4615, 0.6331], ["O", 0.039, 0.7065, 0.3279], ["O", 0.5465, 0.099, 0.3026], ["Al", 0.4211, 0.4941, 0.6812], ["O", 0.6704, 0.6752, 0.6105], ["O", 0.7828, 0.3071, 0.1487], ["O", 0.1476, 0.5606, 0.1119], ["O", 0.0836, 0.1596, 0.3491], ["Pr", 0.1413, 0.0345, 0.6653], ["O", 0.4639, 0.1097, 0.5832], ["O", 0.2009, 0.3509, 0.249], ["Pr", 0.1384, 0.7612, 0.1362], ["Pr", 0.8341, 0.7003, 0.2784], ["O", 0.6643, 0.1133, 0.0531], ["O", 0.712, 0.0554, 0.4513], ["O", 0.4058, 0.9697, 0.1751], ["O", 0.5002, 0.6073, 0.0151], ["O", 0.1385, 0.2426, 0.5798]]}, "run_times": ["r²SCAN and HSE06 on the channel's crystal in our DFT code (8 atoms): 8 s on 16 vCPUs (Intel Xeon).", "melt, quench and vibrations of the glass with PET-MAD, 6 runs (105 atoms): 2,130 to 2,552 s each on 4 vCPUs (AMD EPYC).", "r²SCAN relaxation of the glass in our DFT code, 6 runs (105 atoms): 150 to 435 s each on 16 vCPUs (AMD EPYC, Intel Xeon).", "levels of the glass in our DFT code, once with HSE06 and twice with dielectric-dependent PBE0, 6 runs (105 atoms): 235 to 330 s each on 16 vCPUs (AMD EPYC).", "melt and quench of the insulator on the channel with PET-MAD, 10 runs (280 atoms): 670 to 3,869 s each on 16 vCPUs (AMD EPYC, Intel Xeon).", "r²SCAN relaxation of the stack in our DFT code, 10 runs (376 atoms): 255 to 521 s each on 16 vCPUs (AMD EPYC, Intel Xeon)."]}